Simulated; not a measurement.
{"formula": "Tl3HCl4", "space_group": "Pmn2_1", "property": "Bader charges", "method": {"name": "r²SCAN+rVV10, with Bader's analysis of the density", "program": "our DFT code", "known_error": "In our tests on over 100 crystals, our DFT code's and VASP's mean charges of an element differed by 0.01 e in the median, and by about 0.3 e at most, in perchlorates, where our DFT code's match a calculation with all the electrons."}, "notes": ["Sites are numbered by element in the order of the structure's list, and are given only where an element's atoms differ by 0.05 e or more.", "A Bader charge is not an oxidation state: in a salt it's usually smaller, and in an alloy it also counts how the atoms share the space.", "Our own script averages the atoms' charges, and gives any maximum of the density on a bond between two like atoms of a non-metal or metalloid to those atoms.", "The values leave out spin–orbit coupling.", "The remaining notes are on the crystal's structure and ground state.", "Without spin–orbit coupling, the gap in r²SCAN+rVV10 of a halide of Tl or Pb is typically about 10% too narrow.", "With spin–orbit coupling a gap in r²SCAN+rVV10 is usually too narrow, so it needn't be nearer the real one than the gap without."], "caution": "The crystal's structure or ground state is in some doubt; see the notes after the results.", "values": {"mean_charges_e": {"Tl": 0.72, "H": 0.42, "Cl": -0.65}, "charges_of_unlike_sites_e": {"Cl1": -0.69, "Cl2": -0.69, "Cl3": -0.61}, "mean_basin_volumes_Å3": {"Tl": 30.5, "H": 2.7, "Cl": 30.5}}, "structure": {"cell": {"a": 9.414, "b": 6.37, "c": 7.21}, "sites": [["Tl", "2a", 0, 0.048, 0], ["Tl", "4b", 0.2489, 0.3647, 0.4889], ["H", "2a", 0, 0.8513, 0.5128], ["Cl", "2a", 0, 0.3918, 0.7501], ["Cl", "2a", 0, 0.4108, 0.2355], ["Cl", "4b", 0.1652, 0.8547, 0.5139]], "relaxed_in": "r²SCAN+rVV10", "starting_structure": "a calculated one from the Alexandria database"}, "ground_state": {"method": "r²SCAN+rVV10", "program": "our DFT code", "energy_above_hull_meV_per_atom": 44, "magnetic_order": "none"}, "notes_on_the_results": {"notes": ["The remaining notes are on the crystal's structure and ground state.", "The crystal's relaxation moved far from the starting structure."]}, "run_times": {"this_property": ["Our DFT code, r²SCAN+rVV10 single point with Bader charges (16 atoms, 96 k-points): 29 s on 16 vCPUs (Intel Xeon)."]}}